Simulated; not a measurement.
{"formula": "Na2Pd(NO3)4", "space_group": "P2_1/c", "property": "refractive index and optical absorption", "method": {"name": "r²SCAN by independent particles, moved to HSE06's gap, without excitons, local fields, phonons or spin–orbit coupling", "program": "dft", "known_error": "In our tests on 54 crystals with direct gaps over 1.2 eV, it missed the refractive index measured below the gap by 3% on average, while Abbe numbers were about a quarter too high, and absorption near the edge was often only half the measured."}, "notes": ["If this gap lies between the filled and the empty d levels of Pd, excitations within that shell can absorb light far below it.", "The onsets share the error of HSE06's gap. We have no test on such crystals, and in our tests on nine compounds of Pd, Pt or Ir without moments, none an oxide, fluoride or chloride, HSE06 missed the measured gap by 0.3 eV on average, either way.", "Coordinates of k are in the reciprocal axes of the conventional cell.", "The remaining notes are on the crystal's structure and ground state.", "In our tests on compounds of Rh, Ir, Pd, Pt or Au with oxygen or a halogen, the gap in r²SCAN was typically 30 to 50% narrower than HSE06's, which may itself be too wide."], "structure": {"cell": {"a": 7.081, "b": 7.836, "c": 8.941, "beta": 92.61}, "sites": [["Na", "4e", 0.276, 0.0654, 0.3813], ["Pd", "2a", 0, 0, 0], ["N", "4e", 0.1444, 0.1029, 0.7206], ["N", "4e", 0.3141, 0.7182, 0.5682], ["O", "4e", 0.0519, 0.5221, 0.1779], ["O", "4e", 0.1484, 0.1462, 0.8619], ["O", "4e", 0.1755, 0.6977, 0.4693], ["O", "4e", 0.237, 0.1931, 0.6389], ["O", "4e", 0.3431, 0.6136, 0.6682], ["O", "4e", 0.4107, 0.6521, 0.0526]], "relaxed_in": "r²SCAN", "starting_structure": "a measured one from the Crystallography Open Database"}, "values": {"refractive_index_at_long_wavelengths": 1.67, "electronic_permittivity": 2.8, "refractive_index_at_589_nm": 1.71, "refractive_index_at_589_nm_by_polarisation": {"at 15° from a": 1.65, "at 12° from c": 1.73, "along b": 1.74}, "birefringence_at_long_wavelengths": 0.079, "birefringence_at_589_nm": 0.085, "abbe_number": 28, "onset_of_direct_absorption_at_1_per_μm_eV": 4.73, "onset_above_band_gap_eV": 0.8, "onset_of_direct_absorption_at_10_per_μm_eV": 5.29, "direct_absorption_at_589_nm_per_μm": 0, "efficiency_of_an_ideal_solar_cell_0.5_μm_thick_by_direct_absorption_percent": 0.0}, "ground_state": {"method": "r²SCAN", "program": "dft", "energy_above_hull_meV_per_atom": 0, "magnetic_order": "none"}, "notes_on_the_results": {"notes": ["Every transition is moved up by 1.73 eV, which makes the least direct gap 3.93 eV, as in HSE06. That is also its band gap.", "The transition across r²SCAN's least direct gap, at the zone-boundary point k = (0.5, 0, 0), is forbidden or nearly so: its Kane energy 2|p|²/m is under 0.01 eV. The first transition at that point whose mean Kane energy is 1 eV or more lies 1.45 eV higher.", "Direct absorption that is under 1 per μm, but can still matter in a thick piece, begins at the least direct gap of 3.93 eV.", "The polarisations' onsets lie close together: their spread, from where one reaches 1 per μm to where all do, is 0.05 eV.", "Up to 11 eV, the mean ε₂, smoothed by 0.1 eV, has peaks of 4.7 at 5.4 eV, 7.3 at 7.7 eV, 0.82 at 9.0 eV and 0.85 at 10.3 eV."]}, "run_times": {"this_property": ["HSE06 single point with band energies (38 atoms, 24 k-points, bands at 5 k-points): 54 s on 32 vCPUs (AMD EPYC).", "r²SCAN single point with independent-particle optics, 2 runs (38 atoms, 36 k-points): 20 s (1 k-point for the optics, 63 empty bands) and 7.2 min (119 empty bands, k·p interpolation between the k-points) on 16 vCPUs (AMD EPYC).", "Together these used 2.5 vCPU-hours."]}}